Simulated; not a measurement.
{"formula": "Y4MgNi", "space_group": "F-43m", "property": "relaxed structure and formation energy", "method": {"name": "r²SCAN", "program": "dft", "known_error": "On alloys and other crystals with few anions or none in our tests, it missed measured formation enthalpies by 0.05 eV per atom and volumes by 1.5% on average. Its competing phases and elements may have used any of our builds. Put on one zero, their energies agreed within 0.13 meV per atom in nine of ten, but about one magnetic run in fifty ended in another state."}, "notes": ["A learned potential took the relaxation's first steps, and DFT finished it. No distortion of lower symmetry was looked for, except any that an order of spins or orbitals brings, so the crystal may be unstable against one.", "The hull is built from a list of measured and predicted phases of these elements, in the same method. Most of those were relaxed by a learned potential and then loosely by DFT, which in a few left the potential's cell as it was.", "In our tests the cohesive energies of 22 transition metals missed by 0.4 eV per atom on average, and a compound carries its elements' errors in proportion.", "The states at the Fermi level are averaged over about 0.1 eV.", "A label such as Y1 counts that element's sites, in the structure's order.", "The formation energy is relative to hcp Y (ferromagnetic in r²SCAN, unlike the real metal; the moments lower that metal by about 40 meV per Y atom), hcp Mg and ferromagnetic fcc Ni.", "Our list of phases has no other structure of this formula, so none was compared.", "The relaxed crystal is itself among the listed phases, one from the Materials Project."], "caution": "Some of these results are doubtful; see the notes after them.", "structure": {"cell": {"a": 13.709}, "sites": [["Y", "16e", 0.0954, 0.0954, 0.0954], ["Y", "24f", 0.3142, 0, 0], ["Y", "24g", 0.5627, 0.25, 0.25], ["Mg", "16e", 0.3287, 0.3287, 0.3287], ["Ni", "16e", 0.8916, 0.8916, 0.8916]], "relaxed_in": "r²SCAN", "before_relaxation": {"source": "a calculated one from the Materials Project", "space_group": "F-43m", "cell": {"a": 13.689}, "sites": [["Y", "16e", 0.096, 0.096, 0.096], ["Y", "24f", 0.314, 0, 0], ["Y", "24g", 0.5622, 0.25, 0.25], ["Mg", "16e", 0.3291, 0.3291, 0.3291], ["Ni", "16e", 0.8919, 0.8919, 0.8919]]}}, "values": {"formation_energy_eV_per_atom": -0.179, "energy_above_hull_meV_per_atom": 0, "cohesive_energy_eV_per_atom": 3.99, "band_gap_eV": 0.0, "states_at_fermi_level_per_eV_per_atom": 1.08, "unenhanced_sommerfeld_coefficient_mJ_per_K2_per_mol_of_atoms": 2.55, "density_g_per_cm3": 4.52, "volume_Å3_per_atom": 26.83, "magnetic_order": "ferromagnetic", "kind_of_order_is_decided_in_this_method": false, "net_moment_μB_per_formula_unit": 0.81, "dimensions_of_bonding": 3, "is_polar": false, "nearest_neighbours_Å": {"Y–Ni": 2.8, "Mg–Mg": 3.05, "Y–Mg": 3.33}, "neighbours": {"Y1": "3 Ni at 2.80 Å, 3 Mg at 3.52 Å and 9 Y (3 at 3.52 and 6 at 3.70 Å)", "Y2": "2 Mg at 3.33 Å, 2 Ni at 3.52 Å and 10 Y (2 at 3.52, 4 at 3.60 and 4 at 3.64 Å)", "Y3": "2 Ni at 2.82 Å (154° apart), 2 Mg at 3.55 Å and 10 Y (4 at 3.63, 4 at 3.64 and 2 at 3.70 Å)", "Mg": "3 Mg at 3.05 Å and 9 Y (3 at 3.33, 3 at 3.52 and 3 at 3.55 Å) [icosahedron]", "Ni": "9 Y (3 at 2.80, 3 at 2.82 and 3 at 3.52 Å)"}, "lowest_mixture_of_other_formulas": [{"formula": "Y9Mg4Ni", "space_group": "P6_3/mmc", "share_of_atoms": 0.583, "formation_energy_eV_per_atom": -0.133, "structure_is_by_analogy": true}, {"formula": "Y3Ni", "space_group": "Pnma", "share_of_atoms": 0.333, "formation_energy_eV_per_atom": -0.206, "structure_is_from": "the Materials Project"}, {"formula": "YNi", "space_group": "Pnma", "share_of_atoms": 0.083, "formation_energy_eV_per_atom": -0.374, "structure_is_from": "the Materials Project"}], "energy_above_that_mixture_meV_per_atom": -1}, "notes_on_the_results": {"notes": ["The magnetic order is undecided, since the lowest states are too close to rank with confidence. DFT often gives a metal weak moments that the real one lacks, so this one's may not be real."]}, "run_times": {"relaxation_and_ground_state": ["The learned potential PET-OMat, first guess at the structure, which DFT may not use (24 atoms): 8 s on 4 vCPUs (Intel Xeon).", "r²SCAN single point, 3 runs (24 atoms): from 40 s (4×4×4 k-mesh, light settings) to 48 s (5×5×5 k-mesh) on 4 vCPUs (Intel Xeon), summing to 2.1 min.", "r²SCAN single point, 11 runs (spin-polarised): from 17 s (24 atoms, 4×4×4 k-mesh, light settings) to 75 s (48 atoms, 32 k-points, light settings) on 16 vCPUs, summing to 6.5 min.", "r²SCAN relaxation (24 atoms, 4×4×4 k-mesh, spin-polarised, 6 steps): 52 s on 16 vCPUs (AMD EPYC).", "r²SCAN single point with band energies (24 atoms, 5×5×5 k-mesh, bands at 32 k-points, spin-polarised): 48 s on 16 vCPUs (AMD EPYC).", "Together these used 2.3 vCPU-hours."]}}